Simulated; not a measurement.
{"formula": "BaSnTe2", "space_group": "P2_1/c", "property": "refractive index and optical absorption", "method": {"name": "r²SCAN+rVV10 by independent particles, moved to HSE06's gap, without excitons, local fields, phonons or spin–orbit coupling", "program": "dft", "known_error": "In our tests on 54 crystals with direct gaps over 1.2 eV, it missed the refractive index measured below the gap by 3% on average, while Abbe numbers were about a quarter too high, and absorption near the edge was often only half the measured."}, "notes": ["If p, d or f levels of Te form a band edge, spin–orbit coupling mixes them, which can shrink the spread between polarisations.", "The onsets share the error of HSE06's gap. In our tests on 150 semiconductors to which it gave 1 to 4 eV, HSE06 missed the measured gap by 0.3 eV on average, and was up to about 1 eV too narrow in ionic ones.", "Coordinates of k are in the reciprocal axes of the conventional cell.", "The remaining notes are on the crystal's structure and ground state.", "The gap in r²SCAN+rVV10 is typically 20 to 30% too narrow, by our tests."], "caution": "Some of these results are doubtful; see the notes after them.", "values": {"refractive_index_at_long_wavelengths": 3.08, "electronic_permittivity": 9.52, "refractive_index_at_589_nm": 4.62, "refractive_index_at_589_nm_by_polarisation": {"along b": 3.98, "perpendicular to the bc plane": 4.02, "along c": 5.86}, "birefringence_at_long_wavelengths": 0.206, "birefringence_at_589_nm": 1.885, "abbe_number": null, "onset_of_direct_absorption_at_1_per_μm_eV": 2.0, "onset_above_band_gap_eV": 0.12, "onset_of_direct_absorption_at_10_per_μm_eV": 2.12, "direct_absorption_at_589_nm_per_μm": 6.6, "efficiency_of_an_ideal_solar_cell_0.5_μm_thick_by_direct_absorption_percent": 21.1}, "structure": {"cell": {"a": 6.802, "b": 12.942, "c": 6.847, "beta": 98.03}, "sites": [["Ba", "4e", 0.1082, 0.1045, 0.2879], ["Sn", "4e", 0.5773, 0.135, 0.8346], ["Te", "4e", 0.1495, 0.1306, 0.7961], ["Te", "4e", 0.3848, 0.6433, 0.0989]], "relaxed_in": "r²SCAN+rVV10", "starting_structure": "a guess, made by putting other elements into another crystal's structure, and relaxing or resizing it with learned potentials"}, "ground_state": {"method": "r²SCAN+rVV10", "program": "dft", "energy_above_hull_meV_per_atom": 24, "magnetic_order": "none"}, "notes_on_the_results": {"notes": ["Every transition is moved up by 0.25 eV, which makes the least direct gap 1.98 eV, as in HSE06. The band gap in HSE06 is 1.88 eV, and without phonons nothing is absorbed between the two.", "The transition across r²SCAN+rVV10's least direct gap, at a point near k = (0.25, 0.01, 0.41), is allowed: its Kane energy 2|p|²/m is 1.43 eV, as a mean over polarisations.", "Some polarisation reaches 1 per μm at 1.98 eV, and at 2.13 eV all of them do, a spread of 0.14 eV. The first polarisation lies at 21° from c and the last along b, 90° apart.", "Up to 9 eV, the mean ε₂, smoothed by 0.1 eV, has peaks of 12 at 2.6 eV and 13 at 3.5 eV.", "Light of 589 nm lies above the direct gap, so the index there is the real part of a complex one, which we haven't tested and which can change fast with the wavelength. The mean index rises by 0.0910 from 656 to 486 nm, for an Abbe number of 40.1, which doesn't count, since the crystal absorbs at or near those wavelengths.", "The mean indices, the absorption, its onsets and the efficiency are from n and k averaged over the three principal polarisations, whose permittivities are the eigenvalues of the complex tensor. The electronic permittivity is the mean of those eigenvalues in the static limit, and so needn't be the mean index squared. At 589 nm the three polarisations have indices of 3.98, 4.03 and 5.86, and coefficients 4πk/λ of 0.52, 3.0 and 16 per μm. The onsets that are given for single polarisations are for linear ones, which needn't be these. Where the polarisations differ much, a real film or powder can be far from their mean, depending on its grains' size and orientation.", "Sunlight (AM1.5G) offers 17.4 mA/cm² above the band gap of 1.88 eV, of which a film 500 nm thick on a mirror, with no reflection at its front, absorbs 14.5 by direct transitions. With only the radiative loss of a perfect absorber with that gap, a film's efficiency would be 21.1%.", "Spin–orbit coupling, which is left out, narrows the least direct gap by 0.09 eV, and may move the onsets by as much.", "The remaining notes are on the crystal's structure and ground state.", "The crystal's relaxation moved far from the starting structure."]}, "run_times": {"this_property": ["HSE06 single point with band energies (16 atoms, 18 k-points, bands at 13 k-points): 38 s on 32 vCPUs (AMD EPYC).", "r²SCAN+rVV10 single point with independent-particle optics (16 atoms, 32 k-points, 233 bands, k·p interpolation between the k-points): 3.8 min on 4 vCPUs (AMD EPYC).", "r²SCAN+rVV10 single point with independent-particle optics (16 atoms, 32 k-points, 1 k-point for the optics, 54 empty bands): 74 s on 4 vCPUs (AMD EPYC).", "Together these used 40 vCPU-minutes."]}}